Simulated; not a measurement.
{"formula": "NiF2", "space_group": "P4_2/mnm", "property": "a calculation that gave no result", "of": {"calculation": "a search for hops corrected by DFT", "settings": {"ion": "Ni", "by": "vacancy", "directions": 1}}, "method": {"name": "a search for hops corrected by DFT, for the crystal as relaxed in r²SCAN+U (U = 2.4 eV on Ni)", "program": "UPET 0.3.1, and the DFT code"}, "notes": ["The remaining notes are on the crystal's structure and ground state.", "In our tests on five chlorides and bromides, the gap in r²SCAN with a U was up to 1.5 eV too narrow. We have tested no fluoride, whose gap may be several eV too narrow.", "r²SCAN+U can choose the wrong magnetic order, or give one to a crystal that really has none."], "structure": {"cell": {"a": 4.663, "c": 3.073}, "sites": [["Ni", "2a", 0, 0, 0], ["F", "4f", 0.303, 0.303, 0]], "relaxed_in": "r²SCAN+U (U = 2.4 eV on Ni)", "starting_structure": "a measured one from the Crystallography Open Database"}, "ground_state": {"method": "r²SCAN+U", "program": "dft", "energy_above_hull_meV_per_atom": 0, "magnetic_order": "antiferromagnetic"}, "notes_on_the_results": {"notes": ["No barrier is given for Ni by vacancies, since DFT didn't settle the saddle in 10 steps from the learned potential's structure. The search ran in the learned potential PET-OMat, in a supercell of 48 atoms that repeats every 9.0 Å, with the crystal's lattice held. The vacancy is made by removing Ni²⁺, against a uniform background charge. Energies are counted from the vacancy's lowest form, and the potential's values, in the same supercell, are in brackets. Those values and all of the potential's other figures below come from structures that the potential relaxed and DFT didn't. The hops calculated in r²SCAN+U are one of 3.64 Å along ⟨111⟩, with its saddle at 1.84 eV (1.58); one of 3.07 Å along c, at 1.86 eV (1.47); one of 4.66 Å along a, at 2.00 eV (1.67). DFT's steps broke off before they had settled the saddle at 1.86 eV, so that energy is only the last step's, and is no result. The potential's own energies, on structures that it relaxed and DFT didn't, give 1.47 eV in this supercell. Taken as they stand, DFT's give a path in all three directions at 1.84 eV. That figure comes from a run that broke down, so it is no result. For such a defect a potential can be much farther from DFT than for a simple ion in a salt. In the supercell the potential has 1.58 eV for the saddle that limits its own easiest path, and on the same structures, with no atom moved, a second potential, MACE-MPA-0, has 2.11 eV."]}, "run_times": {"this_calculation": ["The learned potential PET-OMat, relaxations and nudged elastic bands for a vacancy's hops, then single points of the smaller cell in MACE-MPA-0 (47 atoms, at least 3 paths, minima and saddles relaxed again with 287 atoms): 17 min on 16 vCPUs (AMD EPYC).", "The learned potential PET-OMat, finite-difference Hessian to precondition DFT's steps, 4 runs (47 atoms): 22 to 41 s each on 4 vCPUs (AMD EPYC), summing to 2.2 min.", "r²SCAN+U single point, 32 runs (47 atoms, 1 k-point, spin-polarised, charged cell): 13 to 77 s each on 4 vCPUs, summing to 20 min.", "Together these used 6.1 vCPU-hours."]}}